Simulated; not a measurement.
{"material": "P3₂21 SiO₂(10-10) on Fm-3m Pd(111)", "what": "A dielectric film's permittivity, and the inverse capacitance of its ideal interface, calculated in r²SCAN+rVV10", "check_against_measurements": "The interface capacitance from this method failed its check against measurements, so it is only an ideal, abrupt interface's and shouldn't be taken for a real device's. On six measured capacitors it did worse than guessing, being about 60 m²/F too low for two of amorphous Al₂O₃, for which sapphire stood in, and from 7 too low to 9 too high for the others. The permittivities were far better than guessing, but also missed the bars that were set beforehand: the static one through a few crystals with soft modes, and the electronic one narrowly.", "cell": {"method": "Both lattices are from r²SCAN+rVV10 in VASP, and the electrode is strained to fit the film. This is the pair's smallest fit, whose faces needn't be those that would grow. The learned potential PET-MAD, with D3's dispersion, relaxed 32 placings and chose the endings and how the two lie. r²SCAN+rVV10 in our DFT code then relaxed the stack to 0.01 eV/Å, within any symmetry that it nearly had, and with the electrode's last 3 Å held where that potential left it. The DFT runs have no spin. It wasn't searched for unstable modes, and nothing tests whether the two would react.", "film": {"bulk_lattice_lengths_A": [4.874, 4.874, 5.383], "atoms": 45, "thickness_between_outer_atoms_A": 20.0, "plane_at_the_interface_before_relaxing": "1 O"}, "electrode": {"bulk_lattice_lengths_A": [3.897, 3.897, 3.897], "atoms": 20, "thickness_between_outer_atoms_A": 9.1, "plane_at_the_interface_before_relaxing": "4 Pd", "strain_in_the_plane": "+2.1% and −2.3%"}, "shortest_distance_across": "2.14 Å, from the electrode's Pd to the film's O"}, "definitions": "The permittivity is along the film's normal. For a film of thickness t, 1/C per area is t/(ε ε₀) plus this one interface's inverse capacitance, and a capacitor's other interface adds its own. t counts from where the film would begin if all its atoms had the density of its middle, and each Å by which that plane is moved into the film adds 11.29/ε m²/F. A negative value only means that the film acts thinner than t. The added oxide thickness is the same quantity in Å of SiO₂. The electrode's imperfect screening is included. A small part of that, the Fermi level's rise within its bands, was worked out from its levels outside the program. Here t counts from 0.88 Å above the electrode's highest atom. Our DFT code's own output counts t from the input's dielectric_boundary, midway between the two sides, and lacks that small part, so it prints another value.", "with_relaxed_ions": {"method": "r²SCAN+rVV10, on 6×5 k-points with 0.15 eV of Gaussian smearing. A charged sheet over the film draws in 3×10¹² electrons per cm², and the values come from a straight line through the potential's change in the film. The ions relax in its field, at 0 K, with the film free along its normal and in shear but clamped in its plane. Constant forces cancel those that the first relaxation left.", "program": "Our DFT code (PAW, 500 eV)", "known_error": "The permittivity was a median of 4% from measurements at room temperature, on 39 crystals, but four of the five measured above 30 came out 18 to 110% too high. The inverse capacitance failed its check, and in trials on about 40 stacks a thicker film, a tighter relaxation or an electrode's finer k-mesh moved it by up to 0.8 m²/F, but for one that then fell into another structure.", "warnings": ["Some of these results are doubtful; see the notes after them."], "errors_from_the_lines_bend_and_any_leak_alone": {"permittivity": 0.08, "inverse_capacitance_m2_per_F": 0.5}, "static_permittivity": 4.6, "inverse_interface_capacitance_m2_per_F": -2.4, "added_oxide_thickness_A": -0.8, "notes_on_the_results": {"warnings": ["The gate stack's results may be inaccurate because the permittivity varies by 1.8% near the middle of the film. Use a thicker film of one material."]}}, "with_frozen_ions": {"method": "r²SCAN+rVV10, on 6×5 k-points with 0.15 eV of Gaussian smearing. A charged sheet over the film draws in 3×10¹² electrons per cm², and the values come from a straight line through the potential's change in the film. The ions are frozen.", "program": "Our DFT code (PAW, 500 eV)", "known_error": "The permittivity was 5% too high on average, against 36 measured crystals. This inverse capacitance wasn't compared with measurements. A k-mesh twice as fine moved it by up to 0.3 m²/F on ten electrodes. VASP repeated it within 0.5 on five of the six stacks that had a value in both codes.", "errors_from_the_lines_bend_and_any_leak_alone": {"permittivity": 0.006, "inverse_capacitance_m2_per_F": 0.1}, "electronic_permittivity": 2.43, "inverse_interface_capacitance_m2_per_F": -3.5, "added_oxide_thickness_A": -1.2}, "bulk_crystal": {"method": "The dielectric response of the film's bulk crystal in r²SCAN+rVV10, along the film's normal, at 0 K and in a fixed cell", "program": "our DFT code", "known_error": "Against measurements, the electronic value was 5% too high on average (41 crystals). The static one was a median of 5% off (43), but up to 60% too high where a mode is soft, and over three times too high in rutile.", "pressure_at_this_lattice_GPa": -0.2, "static_permittivity": 4.51, "electronic_permittivity": 2.43}, "structure": {"about": "As relaxed above. The first 45 atoms are the film's.", "cell_in_the_plane_A": [[4.874, 0.0], [0.0, 5.383]], "symbols": "O Si O O O Si Si O O O Si O O O Si Si O O O Si O O O Si Si O O O Si O O O Si Si O O O Si O O O Si Si O O Pd Pd Pd Pd Pd Pd Pd Pd Pd Pd Pd Pd Pd Pd Pd Pd Pd Pd Pd Pd", "positions_A": "3.71 4.98 36.62; 4.55 3.91 35.96; 4.17 2.36 35.79; 1.01 4.19 35.11; 2.12 1.18 34.55; 3.60 1.74 34.40; 1.16 5.39 34.01; 4.56 0.62 33.75; 3.58 3.03 33.39; 1.72 4.76 32.64; 2.69 3.57 32.15; 1.81 2.33 31.59; 3.66 4.15 30.99; 4.65 1.14 30.41; 1.26 1.74 30.19; 3.69 -0.05 29.89; 2.22 0.55 29.66; 1.24 2.94 29.11; 4.24 4.72 28.50; 0.30 3.53 27.94; 4.24 2.33 27.38; 1.23 4.13 26.77; 2.21 1.13 26.22; 3.69 1.74 25.99; 1.25 -0.05 25.68; 4.65 0.55 25.46; 3.66 2.93 24.90; 1.81 4.74 24.29; 2.73 3.53 23.73; 1.78 2.36 23.16; 3.67 4.11 22.55; 4.63 1.13 22.04; 1.23 1.73 21.78; 3.68 -0.05 21.49; 2.20 0.53 21.28; 1.18 2.89 20.66; 4.25 4.75 20.09; 0.16 3.46 19.54; 3.98 2.29 19.16; 0.97 3.87 18.20; 2.09 0.83 18.10; 3.44 1.65 17.78; 1.13 5.20 17.27; 4.53 0.56 17.22; 3.20 2.78 16.65; 3.29 4.79 6.00; 4.16 3.44 8.26; 2.59 0.75 10.49; 3.45 4.75 12.75; 1.88 4.73 15.15; 3.29 2.10 6.00; 4.16 0.75 8.26; 2.58 3.44 10.51; 3.49 2.07 12.70; 1.99 2.01 14.99; 0.85 0.75 6.00; 1.72 4.79 8.26; 0.16 2.10 10.49; 1.06 0.75 12.76; 4.35 0.61 14.93; 0.85 3.44 6.00; 1.72 2.09 8.26; 0.16 4.79 10.51; 1.02 3.44 12.79; 4.44 3.30 14.99"}, "run_times": ["structure search with the learned potential PET-MAD and D3 (65 atoms): 246 s on 16 vCPUs (Intel Xeon).", "r²SCAN+rVV10 relaxation of the stack in our DFT code (65 atoms): 337 s on 16 vCPUs (AMD EPYC).", "r²SCAN+rVV10 gating of the stack with frozen ions in our DFT code (65 atoms): 315 s on 16 vCPUs (AMD EPYC).", "r²SCAN+rVV10 gating of the stack with relaxed ions in our DFT code (65 atoms): 1,397 s on 16 vCPUs (AMD EPYC).", "r²SCAN+rVV10 dielectric response of the bulk crystal in our DFT code (9 atoms): 28 s on 16 vCPUs (AMD EPYC)."]}